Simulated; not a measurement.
{"what": "The least recoil energy that knocks NH off a surface, as in sputtering and in the ion step of plasma atomic layer etching", "surface": "a rearranged form of amorphous Si₃N₄ with F and NH", "kick": "It's given to the group NH, led by its N, along the outward normal. All its atoms get the same velocity, whereas a real collision usually hits one. Of a recoil of the N alone, only 93% would be the motion of the group as a whole, so its threshold could be quite different.", "series": "Other records change the material, its ending, the modifier, its coverage, the kicked atoms or the angle.", "method": "Born–Oppenheimer molecular dynamics in plane-wave PAW DFT, with r²SCAN in VASP, a cutoff of 400 eV and no dipole correction. It has Γ alone, Gaussian smearing of 0.08 eV, whose free energy it follows, and the PAW files F, H, N and Si.", "search": "The kicked atoms are given one common velocity, and the rest start still, at 0 K. Velocity Verlet moves them on VASP's forces, with no thermostat and a time step that keeps each move under about 0.1 Å. As bonds stretch, the electrons are solved again from spin-polarised starts, and a lower state is taken. A trial near the threshold then goes back to about where that state became the lower. The energy that it still gains is added to the outward motion of the kicked atoms and their ligands. A trial ends once the leading atom has turned back, or has come clear, with whatever it carries, by 2.5 Å more than the covalent radii's sum and at least 4 Å, or by 0.8 Å less once it's over the whole slab and pulled by under 0.2 eV/Å. One that does neither in 1.6 ps or 700 steps, or that nears the slab's next image, counts as not leaving. One that is clear counts as leaving if it has energy to spare. That is its kinetic energy along the normal, less the binding that remains and the numerical drift of the total energy, of which a hot molecule, or one with atoms that weren't kicked, is charged only its rise's share. The binding comes from the slab and the fragment calculated apart, each neutral and as it stands. Kicks are tried until one that takes it off and one that doesn't lie within 6%. That assumes that a stronger kick never does less, which can fail where the atom runs into others or can take them with it. Where that seemed likely, a weaker kick was tried too.", "limits": "This is one site and one direction, and counts only the first flight. What leaves is taken to be neutral, and the electrons stay in their lowest state that was found. Their total spin is free to change, which a real flight may be too quick for, and would then cost more. There are no vibrations, which would spread the threshold, and no spin–orbit coupling, which would lower it for a heavy open-shell atom. It isn't the ion energy at which sputtering begins, since an ion passes on only part of its energy, and that has to be turned outwards.", "check_against_measurements": "Three thresholds in r²SCAN were checked against electron-beam damage. A threshold's largest part is the energy to free an atom, which was checked by 24 elements' cohesive energies, without zero-point or spin–orbit terms. In r²SCAN those are a mean of 0.36 eV (6%) off, and the differences between elements 0.51 eV (25%), of which 94% have the right sign. The three thresholds meet the marks that were set beforehand, and those differences miss theirs, of 20%. Neither check has a surface of this sort, so it's unchecked.", "slab": "F₅H₁₈N₄₁Si₃₁, over 116 Å². The slab was cut from a glass that learned NEP potentials quenched from the melt, and that r²SCAN+rVV10 relaxed to zero stress. Its lower part is held, and the cut bonds there are capped with H. The learned PET-MAD-S 1.6 annealed both the glass and the slab's top, and r²SCAN+rVV10 then chose among several forms. This is one patch of 1.2 nm² of one glass, whose sites differ from each other and from other patches'. Its top has tetrahedra that share an edge, which may be unusually reactive. All that, and any count in its name, describes the surface as it was first made. A further search with nothing added, on learned potentials and then in DFT, found a rearranged form, which is the start here. Its energy against the first, in eV a cell, is -0.44 in r²SCAN+rVV10, -0.82 in RPBE and -0.46 in rev-vdW-DF2. Back bonds broken: 2 Si–N. New ones: 2 Si–N. Pairs of tetrahedra that share an edge, which may be unusually reactive: 6, against 5 at first. A real surface needn't have this form. Its lattice is r²SCAN+rVV10's, from our DFT code. Its free atoms were relaxed in r²SCAN in VASP, to a largest force of 0.03 eV/Å.", "threshold_in_r²SCAN": {"eV": 8.44, "between_eV": [8.285, 8.585], "found": "as the middle of those two kicks, to within 1.8%", "the_N_leaves_just_above_it_as": "NH", "ratio_to_the_frozen_removal_energy": 1.23}, "the_kicked_atoms": {"about": "In r²SCAN, before the kick. Bonds are judged by distance, up to 1.25 times the covalent radii's sum, but none is counted between a compound's cations, and only one for an H on a non-metal. Bader's charges scatter by about 0.1 e between like atoms.", "kicked_mass_Da": 15.0, "depth_of_the_N_under_the_highest_atom_Å": 0.68, "bonds_to_the_rest_Å": {"N–Si": [1.69, 1.74]}, "bonds_within_the_group_Å": {"N–H": [1.01]}, "Bader_charges_e": {"the_kicked_N": -1.98, "the_whole_group": -1.5, "mean_of_the_atoms_that_hold_it": {"Si": 3.05}}, "the_slab's_gap_on_these_k_points_eV": 4.46}, "frozen_removal_energy": {"about": "The energy to take the kicked atoms far away with every atom frozen, theirs and the slab's, as single points on the r²SCAN structure. The slab and the free atoms are each neutral, and each the lowest that a few starting spins led to. The other methods start from r²SCAN's electronic states, and only rVV10 has long-range dispersion. Nothing relaxes, so it's more than a desorption energy.", "eV": {"r²SCAN": 6.86, "r²SCAN+rVV10": 6.95, "PBEsol": 7.2, "RPBE": 6.34, "HSE06": 6.89}, "the_methods": "agree that it costs energy", "spread_eV": 0.86, "spread_%_of_r²SCAN's": 12.5, "moments_in_r²SCAN_μB": {"free NH": 2, "the slab that is left": 0.0}}, "trials_in_r²SCAN": [{"kick_eV": 8.285, "outcome": "the N turned back", "after_fs": 40, "steps_calculated": 33, "highest_rise_of_the_group's_centre_Å": 1.51, "drift_of_the_total_energy_%_of_the_kick": 0.9}, {"kick_eV": 8.585, "outcome": "NH leaves", "after_fs": 119, "steps_calculated": 107, "highest_rise_of_the_group's_centre_Å": 3.14, "drift_of_the_total_energy_%_of_the_kick": 1.2}, {"kick_eV": 9.057, "outcome": "NH leaves", "after_fs": 55, "steps_calculated": 51, "highest_rise_of_the_group's_centre_Å": 2.8, "kinetic_energy_along_the_normal_eV": 1.11, "binding_that_remains_eV": 0.03, "spare_eV": 0.99, "gained_by_changes_of_spin_state_eV": 0.03, "drift_of_the_total_energy_%_of_the_kick": 0.9}, {"kick_eV": 9.901, "outcome": "NH leaves", "after_fs": 42, "steps_calculated": 34, "highest_rise_of_the_group's_centre_Å": 2.73, "kinetic_energy_along_the_normal_eV": 2.29, "binding_that_remains_eV": 0.03, "spare_eV": 2.18, "gained_by_changes_of_spin_state_eV": 0.23, "drift_of_the_total_energy_%_of_the_kick": 0.7}], "tests_of_the_method": {"The frozen removal energy in r²SCAN on a shifted 2×2 mesh": {"eV": 6.87, "difference_eV": 0.02, "difference_%": 0.2}}, "structure": {"about": "In Å, with atoms counted from 0.", "cell": [[10.728, 0.0, 0.0], [0.593, 10.854, 0.0], [0.0, 0.0, 22.8]], "symbols": ["Si", "N", "Si", "N", "N", "N", "N", "Si", "N", "Si", "Si", "N", "N", "Si", "N", "Si", "N", "Si", "Si", "Si", "N", "N", "Si", "N", "N", "N", "H", "H", "H", "H", "H", "H", "H", "H", "H", "H", "H", "H", "H", "N", "Si", "Si", "N", "Si", "N", "Si", "N", "N", "Si", "N", "N", "N", "Si", "Si", "Si", "N", "N", "Si", "Si", "N", "N", "Si", "Si", "N", "N", "Si", "Si", "Si", "Si", "Si", "Si", "N", "N", "Si", "N", "Si", "N", "F", "N", "H", "H", "H", "N", "F", "N", "N", "H", "F", "N", "N", "N", "N", "H", "F", "F"], "positions": [[1.007, 4.578, 2.898], [3.734, 6.919, 3.282], [5.192, 1.868, 3.478], [8.811, 6.255, 3.483], [3.711, 2.662, 3.536], [5.474, 0.144, 3.553], [0.959, 6.191, 3.706], [7.428, 7.49, 3.714], [8.138, 0.096, 3.828], [2.231, 7.385, 3.867], [4.791, 5.75, 3.882], [10.335, 8.554, 4.019], [1.193, 3.546, 4.276], [10.277, 6.88, 4.401], [3.258, 10.443, 4.433], [10.619, 2.415, 4.501], [6.178, 6.616, 4.522], [6.696, 0.455, 4.708], [2.89, 3.427, 4.774], [9.291, 9.658, 4.783], [6.376, 2.136, 4.84], [7.897, 8.588, 4.904], [8.696, 4.95, 4.914], [9.094, 3.269, 4.985], [3.942, 4.813, 5.137], [2.371, 7.853, 5.543], [3.997, 7.335, 2.398], [3.483, 2.948, 2.589], [6.258, 10.457, 2.727], [11.187, 8.916, 3.608], [8.732, 0.884, 3.606], [2.967, 10.382, 3.474], [10.494, 4.26, 2.169], [2.188, 4.547, 2.0], [5.754, 2.33, 2.18], [6.981, 8.052, 2.418], [1.956, 8.568, 3.009], [5.228, 4.858, 2.786], [10.335, 1.802, 3.178], [0.471, 1.088, 5.584], [2.186, 0.792, 5.6], [3.488, 9.245, 5.632], [9.809, 5.95, 5.786], [7.534, 2.997, 5.776], [7.279, 4.711, 5.921], [6.72, 8.973, 6.111], [5.028, 8.714, 6.089], [3.063, 2.231, 6.02], [6.451, 6.215, 6.22], [9.618, 10.393, 6.395], [7.043, 10.666, 6.293], [3.148, 10.496, 6.812], [3.994, 5.047, 6.857], [10.546, 0.07, 6.986], [1.995, 7.044, 7.154], [7.113, 7.624, 7.156], [5.048, 6.295, 7.248], [8.36, 11.25, 7.225], [10.04, 5.643, 7.433], [8.13, 2.118, 7.155], [11.121, 6.911, 7.828], [3.68, 2.354, 7.679], [4.783, 7.985, 7.711], [4.678, 3.696, 7.633], [9.007, 8.366, 9.135], [10.639, 8.289, 8.742], [4.006, 10.586, 8.269], [9.54, 2.649, 8.104], [5.592, -0.049, 9.167], [1.484, 4.181, 8.351], [7.865, 7.233, 8.642], [8.639, 5.75, 8.422], [7.265, 0.086, 8.844], [2.056, 9.204, 9.054], [2.749, 10.729, 9.439], [1.239, 1.351, 9.294], [0.968, 8.465, 10.111], [0.752, 1.801, 10.737], [3.084, 8.009, 8.186], [8.076, -1.555, 9.375], [1.154, 7.737, 10.788], [7.759, 0.582, 9.587], [4.487, 1.046, 8.392], [8.885, 3.002, 9.536], [2.212, 2.626, 8.605], [10.583, 4.013, 7.751], [5.235, 3.91, 8.454], [6.75, 7.067, 9.779], [2.374, 5.309, 7.335], [11.539, 9.507, 7.887], [-0.217, 1.243, 8.307], [4.653, -1.443, 8.687], [8.631, 5.103, 9.207], [1.379, 4.849, 9.804], [5.548, 0.139, 10.749]], "held_atoms": [0, 1, 2, 3, 4, 5, 6, 7, 8, 9, 10, 11, 12, 13, 14, 15, 16, 17, 18, 19, 20, 21, 22, 23, 24, 25, 26, 27, 28, 29, 30, 31, 32, 33, 34, 35, 36, 37, 38], "kicked_atoms": [76, 80], "direction_of_the_kick": [0, 0, 1], "moves_of_over_0.2_Å_by_the_end_of_the_trial_at_8.585_eV": {"N 64": [0.04, -0.17, 0.25], "Si 66": [-0.19, -0.09, 0.07], "Si 73": [-0.19, -0.11, 0.06], "N 74": [-0.19, -0.06, 0.09], "N 76": [1.5, 1.47, 3.23], "H 79": [0.06, -0.22, 0.4], "H 80": [1.88, 2.83, 1.92], "H 81": [-0.08, -0.24, 0.0], "N 82": [-0.12, -0.15, -0.1], "N 91": [-0.19, -0.09, 0.16]}}, "run_times": ["r²SCAN relaxation in VASP (95 atoms): 390 s on 16 vCPUs (AMD EPYC).", "single point in VASP (r²SCAN), 7 runs (93 to 95 atoms): 100 to 725 s each on 16 vCPUs (AMD EPYC).", "single points of a free atom or molecule in VASP, in several spin states (r²SCAN), 4 runs (2 atoms): 40 to 394 s each on 16 vCPUs (AMD EPYC).", "a leg of a r²SCAN trajectory in VASP, 9 runs (95 atoms): 1,480 to 4,608 s each on 16 vCPUs (AMD EPYC, Intel Xeon).", "single points in VASP (r²SCAN, r²SCAN+rVV10, PBEsol, RPBE), 2 runs (93 to 95 atoms): 155 to 261 s each on 16 vCPUs (AMD EPYC, Intel Xeon).", "single points of a free atom or molecule in VASP, in several spin states (r²SCAN, r²SCAN+rVV10, PBEsol, RPBE) (2 atoms): 77 s on 16 vCPUs (AMD EPYC).", "r²SCAN single point in VASP, with Bader's charges by critic2 (95 atoms): 118 s on 16 vCPUs (Intel Xeon).", "single points in VASP (r²SCAN, HSE06), 2 runs (93 to 95 atoms): 193 to 263 s each on 16 vCPUs (AMD EPYC).", "single points of a free atom or molecule in VASP, in several spin states (r²SCAN, HSE06) (2 atoms): 85 s on 16 vCPUs (AMD EPYC)."]}